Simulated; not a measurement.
{"formula": "La3AuSnS7", "space_group": "P6_3", "property": "Seebeck coefficient against doping and temperature", "of": {"carriers": "electrons"}, "method": {"name": "Boltzmann equation at a constant relaxation time, on r²SCAN's bands with spin–orbit coupling", "program": "The DFT code and BoltzTraP2 26.3.1", "known_error": "In our only tests with gaps over 1 eV in r²SCAN, on three oxides and TiCoSb, whose gaps reach 2.2 eV, it fell short of all 14 measured coefficients, typically by a third. Our checks add no k-points between the lines that a note describes, so a value can occasionally be off by several times what they show, above all where many bands cross near an edge, as in a supercell."}, "notes": ["Each mass is that of one parabolic band with as many electrons and the same conductivity or Seebeck coefficient.", "The values without an axis are for grains of all orientations side by side.", "While one sign of carrier conducts, the coefficient depends on how the relaxation time changes with energy, and not on its length. The second set of values has scattering in proportion to the density of states, which in doped crystals missed measurements by more, nearly always falling short, and sometimes had the wrong sign.", "The highest power factor is sought among the dopings of 10¹⁷ to 10²¹ per cm³ that give the coefficient the carriers' own sign, and leave the Fermi level within 0.5 eV of the gap.", "Doping only moves the Fermi level in the static crystal's bands, which is crude at 10²¹ per cm³. Phonon drag and polarons are left out, and whether the crystal can be so doped or so heated isn't calculated.", "The remaining notes are on the crystal's structure and ground state.", "The gap in r²SCAN is typically 20 to 30% too narrow, by our tests."], "structure": {"cell": {"a": 10.453, "c": 6.091}, "sites": [["La", "6c", 0.1312, 0.3579, 0], ["Au", "2a", 0, 0, 0.0366], ["Sn", "2b", "1/3", "2/3", 0.4216], ["S", "2b", "1/3", "2/3", 0.8089], ["S", "6c", 0.0947, 0.5776, 0.2548], ["S", "6c", 0.0996, 0.2656, 0.523]], "relaxed_in": "r²SCAN", "starting_structure": "a guess, made by putting other elements into another crystal's structure, and relaxing or resizing it with learned potentials"}, "values": {"net_doping_per_cm3": [1e+18, 1e+19, 1e+20, 1e+21], "seebeck_coefficient_microvolt_per_K": {"300 K": [-636, -439, -249, -77], "600 K": [-709, -511, -313, -118], "900 K": [-741, -543, -345, -146]}, "seebeck_coefficient_with_scattering_by_density_of_states_microvolt_per_K": {"300 K": [-546, -350, -174, -42], "600 K": [-655, -457, -263, -86], "900 K": [-706, -508, -311, -123]}, "seebeck_coefficient_by_axis_microvolt_per_K": {"a": {"300 K": [-630, -432, -239, -61], "600 K": [-692, -494, -296, -97], "900 K": [-725, -527, -328, -129]}, "c": {"300 K": [-643, -446, -260, -90], "600 K": [-724, -525, -328, -132], "900 K": [-754, -556, -357, -158]}}, "conductivity_over_relaxation_time_1e18_per_ohm_m_s": {"300 K": [0.022, 0.22, 2.2, 18], "600 K": [0.017, 0.17, 1.7, 14], "900 K": [0.013, 0.13, 1.3, 11]}, "conductivity_over_relaxation_time_by_axis_1e18_per_ohm_m_s": {"a": {"300 K": [0.017, 0.17, 1.7, 13], "600 K": [0.012, 0.12, 1.2, 8.8], "900 K": [0.0085, 0.084, 0.82, 6.5]}, "c": {"300 K": [0.032, 0.32, 3.1, 30], "600 K": [0.027, 0.27, 2.7, 24], "900 K": [0.022, 0.22, 2.2, 19]}}, "fermi_level_above_the_conduction_band_bottom_eV": {"300 K": [-0.12, -0.06, 0.01, 0.11], "600 K": [-0.3, -0.19, -0.06, 0.08], "900 K": [-0.51, -0.34, -0.15, 0.05]}, "conductivity_mass_in_electron_masses": {"300 K": [1.3, 1.3, 1.3, 1.5], "600 K": [1.6, 1.6, 1.7, 2.0], "900 K": [2.2, 2.2, 2.2, 2.6]}, "seebeck_mass_in_electron_masses": {"300 K": [3.0, 3.0, 3.1, 2.6], "600 K": [2.7, 2.7, 2.6, 2.2], "900 K": [2.3, 2.3, 2.2, 2.0]}, "highest_power_factor_over_relaxation_time_1e10_W_per_m_K2_s": {"300 K": 17, "600 K": 24, "900 K": 25}, "doping_at_that_power_factor_per_cm3": {"300 K": 3e+20, "600 K": 4e+20, "900 K": 6e+20}, "seebeck_coefficient_at_that_power_factor_microvolt_per_K": {"300 K": -156, "600 K": -186, "900 K": -196}, "gap_of_these_bands_eV": 2.19}, "ground_state": {"method": "r²SCAN", "program": "dft", "energy_above_hull_meV_per_atom": 0, "magnetic_order": "none"}, "notes_on_the_results": {"notes": ["The bands have a gap of 2.19 eV, against a gap of 2.26 eV without spin–orbit coupling. r²SCAN puts empty f bands too low and filled ones too high, so these results would be unreliable if the narrow f bands of La lay near a band edge, which this calculation doesn't tell.", "Within 0.3 eV of their bottom, the conduction bands have minima at a point near k = (0, 0, 0.32) (2 valleys), at K (2 valleys, 0.02 eV higher), at L (one valley, in one spin–orbit branch, 0.17 eV higher), at a point near k = (0.33, 0.33, 0.2) (4 valleys, 0.23 eV higher) and further off at other points. Here k is in the reciprocal axes of the conventional cell. Valleys with a barrier of under 15 meV between them count as one. Where the coupling parts the spins, a valley that is named for a point may lie beside it. Where two bands cross, the interpolation can make the crossing look like a valley.", "The sums count the calculated bands' states within 1.2 eV of the band edges, with BoltzTraP2's limit on the Fermi function's argument (fd._FD_XMAX) set to 60. For the second set, our script finds the mean squared velocity at each energy in bins of 0.005 meV, on up to eight randomly shifted k-meshes. Some of the higher conduction bands in that range were left out, which can make the values at 900 K slightly off.", "BoltzTraP2 interpolated the bands from 344 k-points that symmetry leaves distinct, and misses further points near the edges by about 4 meV. The crystal's lattice planes lie up to 9.1 Å apart, so each k-point near a band edge was put on a line of 16 across the zone, at right angles to those planes. As a check, the sums were repeated with lines of half as many, with other random shifts. That changes the given tables of Seebeck coefficients and conductivities by 3% or less, with a coefficient's size taken as at least 86 μV/K and at most 500."]}, "run_times": {"this_property": ["r²SCAN+SOC single point with band energies, 3 runs (24 atoms, 36 k-points): from 2.3 min (bands at 16 k-points) to 3.6 min (bands at 86 k-points) on 16 vCPUs (Intel Xeon), summing to 9.1 min.", "r²SCAN+SOC single point with band energies, 2 runs (24 atoms, 36 k-points, bands at 110 k-points): 6.5 to 7.6 min each on 16 vCPUs (Intel Xeon).", "BoltzTraP2, band interpolation and Boltzmann transport, 2 runs (24 atoms, 72 bands): 48 s (344 irreducible k-points) and 53 s (160 irreducible k-points) on 4 vCPUs (AMD EPYC).", "BoltzTraP2, band interpolation and search for valleys (24 atoms, 72 bands, 130 irreducible k-points): 3 s on 4 vCPUs (AMD EPYC).", "Together these used 6.3 vCPU-hours."]}}